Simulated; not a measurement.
{"formula": "PuPd6Au", "space_group": "P4/mmm", "property": "Mössbauer parameters", "of": {"nucleus": "197Au"}, "method": {"name": "r²SCAN", "program": "dft", "known_error": "Those of linear gold(I) were 11 to 38% too small, and those of square-planar gold(III) up to 1.9 mm/s off, most of all where the measured one is near zero. These runs use the DFT code's usual PAW data, as the ground state did."}, "notes": ["The hyperfine field rests on the calculated magnetic order, leaves out its orbital and dipolar parts, which can be as large, and isn't given as a value. It has hardly been tested at this nucleus, and may be several times off.", "Spin–orbit coupling is left out, which can move the gradients at and beside Pu and Au. In our tests it moved some heavy elements' by next to nothing, and Bi's in Bi₂Se₃ by over half.", "The gradients are those of the magnetic state, whose order, uneven filling of the orbitals or slight distortion can give a site a gradient or an asymmetry that the structure's symmetry forbids.", "The remaining notes are on the crystal's structure and ground state.", "A partly filled 5f shell has several states in r²SCAN, and a calculation can end in one that is up to 0.1 eV per atom above the lowest, with another gap and another ranking of the magnetic orders. In our tests, r²SCAN's volumes for metals with moments on plutonium ran from 6% too small to 10% too large.", "The ground state's moments on plutonium are the spins alone, without the orbital moments that spin–orbit coupling brings. The real moments on plutonium, and their order, may be quite different, and in many such metals they vanish.", "DFT can miss strong correlation in the 5f bands of plutonium, so the real states at the Fermi level may be quite different.", "r²SCAN can give a metal moments that are too large, or that the real one lacks, and can choose the wrong order."], "values": {"sites": {"Au": {"isomer_shift_mm_per_s": null, "quadrupole_splitting_mm_per_s": 0.12, "Vzz_1e21_V_per_m2": 1.13, "asymmetry": 0, "Vzz_axis": "along c", "contact_hyperfine_field_T": null}}}, "structure": {"cell": {"a": 5.672, "c": 4.088}, "sites": [["Pu", "1a", 0, 0, 0], ["Pd", "2f", 0, 0.5, 0], ["Pd", "4k", 0.2507, 0.2507, 0.5], ["Au", "1c", 0.5, 0.5, 0]], "relaxed_in": "r²SCAN", "starting_structure": "a calculated one from the Alexandria database"}, "ground_state": {"method": "r²SCAN", "program": "dft", "energy_above_hull_meV_per_atom": 0, "magnetic_order": "antiferromagnetic"}, "notes_on_the_results": {"notes": ["The parameters are for atoms at rest. Velocities are for the γ ray of 77.3 keV. The splitting has the sign of eQVzz, for the ground level's tabulated quadrupole moment Q of +547 mb (Stone, IAEA, INDC(NDS)-0833, 2021).", "At Au the isomer shift comes out as +1.47 mm/s.", "At Au, a coarser mesh of k-points changes the quadrupole splitting by 0.01 mm/s.", "At Au the calculation gives a contact hyperfine field of zero.", "By Löwdin's projections in the DFT code, Au's d orbitals hold 9.70 electrons, and dxy + dx²−y² − (dxz + dyz)/2 − dz² is −0.04, with z along the axis of Vzz. These counts move charge from anions to cations, so they compare only between sites with like neighbours, and to about 0.03 electron. A positive imbalance makes Vzz more positive, but uneven p orbitals, which aren't counted, often outweigh it.", "The isomer shift is against a source in Pt, from the density at the nucleus by a straight line that is fitted to the measured shifts of 12 sites. It misses those by nearly a fifth of their range, so the shift isn't given as a value."]}, "run_times": {"this_property": ["r²SCAN single point with electric field gradients (16 atoms, 704 k-points, spin-polarised): 10 min on 4 vCPUs (Intel Xeon).", "r²SCAN single point with electric field gradients on a coarser k-mesh as a check (16 atoms, 350 k-points, spin-polarised): 4.6 min on 4 vCPUs (Intel Xeon).", "r²SCAN single point (16 atoms, 324 k-points, spin-polarised): 24 s on 16 vCPUs (AMD EPYC).", "Together these used 65 vCPU-minutes."]}}